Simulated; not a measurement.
{"formula": "V2Pd8As", "space_group": "Immm", "property": "relaxed structure and formation energy", "method": {"name": "r²SCAN", "program": "dft", "known_error": "On magnetic metals in our tests, it missed measured formation enthalpies by 0.08 eV per atom and volumes by 2% on average. Its competing phases and elements may have used any of our builds. Put on one zero, their energies agreed within 0.13 meV per atom in nine of ten, but about one magnetic run in fifty ended in another state."}, "notes": ["A learned potential took the relaxation's first steps, and DFT finished it. No distortion of lower symmetry was looked for, except any that an order of spins or orbitals brings, so the crystal may be unstable against one.", "The hull is built from a list of measured and predicted phases of these elements, in the same method. Most of those were relaxed by a learned potential and then loosely by DFT, which in a few left the potential's cell as it was.", "In our tests the cohesive energies of 22 transition metals missed by 0.4 eV per atom on average, and a compound carries its elements' errors in proportion.", "The states at the Fermi level are averaged over about 0.1 eV.", "A label such as Pd1 counts that element's sites, in the structure's order.", "The formation energy is relative to bcc V, fcc Pd (ferromagnetic in r²SCAN, unlike the real metal; the moments lower that metal by about 10 meV per Pd atom) and black As (not its usual form).", "Our list of phases has no other structure of this formula, so none was compared.", "A non-collinear magnetic order, of which none was calculated, may be lower.", "r²SCAN can give a metal moments that are too large, or that the real one lacks, and can choose the wrong order."], "caution": "Some of these results are doubtful; see the notes after them.", "structure": {"cell": {"a": 4.468, "b": 5.592, "c": 13.424}, "sites": [["V", "4i", 0, 0, 0.1901], ["Pd", "4g", 0, 0.2444, 0], ["Pd", "4j", 0.5, 0, 0.3127], ["Pd", "8l", 0, 0.2624, 0.3615], ["As", "2c", 0.5, 0.5, 0]], "relaxed_in": "r²SCAN", "before_relaxation": {"source": "a calculated one from the Alexandria database", "space_group": "C2/m", "cell": {"a": 16.057, "b": 4.14, "c": 5.449, "beta": 107.74}, "sites": [["V", "4i", 0.3142, 0, 0.2501], ["Pd", "4i", 0.0987, 0, 0.4577], ["Pd", "4i", 0.153, 0, 0.9849], ["Pd", "4i", 0.2789, 0, 0.6731], ["Pd", "4i", 0.4693, 0, 0.2297], ["As", "2a", 0, 0, 0]]}}, "values": {"formation_energy_eV_per_atom": -0.263, "energy_above_hull_meV_per_atom": 58, "cohesive_energy_eV_per_atom": 4.35, "band_gap_eV": 0.0, "states_at_fermi_level_per_eV_per_atom": 0.61, "unenhanced_sommerfeld_coefficient_mJ_per_K2_per_mol_of_atoms": 1.44, "density_g_per_cm3": 10.18, "volume_Å3_per_atom": 15.25, "magnetic_order": "antiferromagnetic", "kind_of_order_is_decided_in_this_method": true, "net_moment_μB_per_formula_unit": 0.0, "dimensions_of_bonding": 3, "is_polar": false, "nearest_neighbours_Å": {"Pd–As": 2.37, "Pd–Pd": 2.66, "V–Pd": 2.69}, "neighbours": {"V": "12 Pd at 2.69 to 2.89 Å [anticuboctahedron]", "Pd1": "2 As at 2.65 Å, 8 Pd at 2.73 to 2.91 Å and 2 V at 2.89 Å", "Pd2": "8 Pd (2 at 2.69, 4 at 2.75 and 2 at 2.89 Å) and 4 V (2 at 2.78 and 2 at 2.80 Å) [anticuboctahedron]", "Pd3": "1 As at 2.37 Å, 7 Pd at 2.66 to 2.93 Å and 3 V (2 at 2.69 and 1 at 2.73 Å)", "As": "8 Pd (4 at 2.37 and 4 at 2.65 Å)"}, "shortest_distances_of_other_pairs_Å": {"V–V": 3.92}, "lowest_mixture_of_other_formulas": [{"formula": "Pd3As", "space_group": "I-4", "share_of_atoms": 0.364, "formation_energy_eV_per_atom": -0.368, "structure_is_from": "the Materials Project"}, {"formula": "VPd3", "space_group": "I4/mmm", "share_of_atoms": 0.364, "formation_energy_eV_per_atom": -0.278, "structure_is_from": "the Materials Project"}, {"formula": "VPd2", "space_group": "Immm", "share_of_atoms": 0.273, "formation_energy_eV_per_atom": -0.314, "structure_is_from": "the Materials Project"}], "energy_above_that_mixture_meV_per_atom": 58}, "notes_on_the_results": {"notes": ["The crystal's relaxation moved far from the starting structure.", "The crystal's relaxation began in space group C2/m with 11 atoms in the primitive cell, and ended within 0.03 Å of the higher symmetry of space group Immm."]}, "run_times": {"relaxation_and_ground_state": ["The learned potential PET-OMat, first guess at the structure, which DFT may not use (11 atoms): 6 s on 4 vCPUs (AMD EPYC).", "r²SCAN single point, 2 runs (11 atoms): 27 s (64 k-points, spin-polarised) and 31 s (315 k-points, light settings) on 4 vCPUs (Intel Xeon).", "r²SCAN single point, 19 runs (spin-polarised, light settings): from 13 s (11 atoms, 288 k-points) to 8.8 min (22 atoms, 168 k-points) on 16 vCPUs (Intel Xeon), summing to 25 min.", "r²SCAN relaxation, 9 runs (spin-polarised): from 65 s (11 atoms, 540 k-points, 4 steps) to 8.8 min (22 atoms, 140 k-points, 9 steps) on 16 vCPUs (Intel Xeon), summing to 30 min.", "r²SCAN single point with band energies (22 atoms, 288 k-points, bands at 218 k-points, spin-polarised): 2.7 min on 16 vCPUs (Intel Xeon).", "Together these used 15 vCPU-hours."]}}